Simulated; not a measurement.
{"formula": "Nb2O5", "space_group": "P1", "property": "point defect", "of": {"defect": "interstitial Nb"}, "method": {"name": "r²SCAN supercell at one k-point, searched from several starting structures in PBEsol, corrected for its size, and set against HSE06's band edges", "program": "VASP 6.6.1, with our DFT code for the band edges and the permittivity, and pydefect 0.10.1 for the correction"}, "notes": ["Charges from +5 to +1 were calculated, in a supercell of 168 atoms whose images lie 11.4 Å apart. There, at one mean-value k-point, away from Γ, VASP relaxed twelve defect structures with PBEsol, and then, with r²SCAN, the best at each charge that the defect held. A relaxation stops, often at its first step in the second functional, once it is predicted to gain under 4 meV more in the first or 8 meV in the second, and that gain is counted. One that runs out of steps may have up to 50 meV left. The size correction (after Kumagai and Oba) uses a static permittivity of 25 to 42 by axis.", "Only its likeliest places were calculated, so a lower one may have been missed. Only the nearest neighbours are listed, so longer bonds may be left out.", "The remaining notes are on the crystal's structure and ground state.", "The gap in r²SCAN is typically 20 to 30% too narrow, by our tests."], "caution": "Some of these results are doubtful; see the notes after them.", "values": {"stable_charges": null, "transition_levels": null}, "structure": {"cell": {"a": 3.809, "b": 14.487, "c": 15.202, "alpha": 104.89, "beta": 97.24, "gamma": 97.51}, "sites": [["Nb", "1a", 0, 0, 0], ["Nb", "1a", 0.008, 0.8072, 0.262], ["Nb", "1a", 0.0754, 0.6235, 0.5349], ["Nb", "1a", 0.1689, 0.0757, 0.2613], ["Nb", "1a", 0.2097, 0.8895, 0.5351], ["Nb", "1a", 0.3432, 0.1587, 0.5313], ["Nb", "1a", 0.423, 0.1159, 0.7341], ["Nb", "1a", 0.5553, 0.3851, 0.7303], ["Nb", "1a", 0.6019, 0.1988, 0.0042], ["Nb", "1a", 0.688, 0.651, 0.7304], ["Nb", "1a", 0.7101, 0.4674, 0.0036], ["Nb", "1a", 0.768, 0.2745, 0.2655], ["Nb", "1a", 0.8255, 0.9214, 0.733], ["Nb", "1a", 0.8357, 0.7285, -0.0005], ["Nb", "1a", 0.928, 0.5461, 0.266], ["Nb", "1a", 0.9405, 0.3532, 0.5325], ["O", "1a", 0.0117, 0.481, 0.5476], ["O", "1a", 0.0267, 0.3696, 0.6881], ["O", "1a", 0.0755, 0.1592, 0.9925], ["O", "1a", 0.0913, 0.0523, 0.1314], ["O", "1a", 0.1092, 0.9524, 0.2643], ["O", "1a", 0.1387, 0.871, 0.4155], ["O", "1a", 0.1511, 0.7612, 0.5462], ["O", "1a", 0.1703, 0.6519, 0.6942], ["O", "1a", 0.2131, 0.4517, 0.9858], ["O", "1a", 0.2555, 0.2392, 0.2746], ["O", "1a", 0.2619, 0.1178, 0.4089], ["O", "1a", 0.3082, 0.0476, 0.5731], ["O", "1a", 0.3274, 0.9517, 0.7067], ["O", "1a", 0.3563, 0.7397, 0.9881], ["O", "1a", 0.4061, 0.5345, 0.2771], ["O", "1a", 0.4386, 0.3228, 0.5587], ["O", "1a", 0.4579, 0.227, 0.6925], ["O", "1a", 0.5049, 0.1567, 0.8565], ["O", "1a", 0.5127, 0.0353, 0.9908], ["O", "1a", 0.5456, 0.8228, 0.2799], ["O", "1a", 0.5936, 0.6226, 0.571], ["O", "1a", 0.614, 0.5133, 0.7192], ["O", "1a", 0.6228, 0.4037, 0.85], ["O", "1a", 0.6622, 0.3221, 1.0011], ["O", "1a", 0.677, 0.2222, 0.134], ["O", "1a", 0.6936, 0.1153, 0.273], ["O", "1a", 0.7388, 0.905, 0.5773], ["O", "1a", 0.7534, 0.7935, 0.7177], ["O", "1a", 0.7692, 0.695, 0.8523], ["O", "1a", 0.7851, 0.5934, 0.9846], ["O", "1a", 0.8139, 0.5069, 0.1333], ["O", "1a", 0.8325, 0.3995, 0.2702], ["O", "1a", 0.8555, 0.3051, 0.4093], ["O", "1a", 0.869, 0.1975, 0.5442], ["O", "1a", 0.8972, 0.0771, 0.7213], ["O", "1a", 0.9118, 0.9694, 0.8561], ["O", "1a", 0.9329, 0.8749, 0.9952], ["O", "1a", 0.9397, 0.7677, 0.1322], ["O", "1a", 0.9814, 0.6812, 0.2809], ["O", "1a", 0.9927, 0.5796, 0.4129]], "relaxed_in": "r²SCAN", "starting_structure": "a calculated one from the Materials Project"}, "ground_state": {"method": "r²SCAN", "program": "our DFT code", "energy_above_hull_meV_per_atom": 0, "magnetic_order": "none"}, "notes_on_the_results": {"notes": ["The band edges are HSE06's, by our DFT code, 3.0 eV apart. Aligned by the mean electrostatic potential, HSE06's valence-band top lies 0.64 eV below r²SCAN's, and its conduction-band bottom 0.26 eV above r²SCAN's, whose gap is 2.15 eV with the supercell's settings. Unless it is said below, a deep level stays put while those edges move, so its depth changes by that edge's shift.", "The defect's levels aren't settled, since at a charge of +3 a run didn't finish or didn't settle.", "The study goes on without counting those runs of the defect, so none of the numbers below is settled. That leaves no calculated state at a charge of +3, though one there may be stable. It may lie far lower, so any formation energy below may be far too high, and any charge beyond those that were calculated is a guess. As the Fermi level rises through the gap, the defect's charge goes from +5 to +4, then +3, then +2, then +1, then 0. (+5/+4) lies 2.30 eV above the valence-band top and 0.75 eV below the conduction-band bottom: its electron traps itself on a single Nb (one with 7 O neighbours). That comes from the closed shell's own orbital, counted from the band edge, which avoids the self-interaction that spreads such a carrier. This level moves with that edge, so HSE06's shift is no part of its depth. (+4/+3) isn't settled: at a charge of +3, a state that holds its electron may be missing. (+3/+2) isn't settled: at a charge of +3, a state that holds its electron may be missing. (+2/+1) isn't settled: at a charge of +2, a further electron may well be held like the one before it, but this method can't show by how much. (+1/0) isn't settled: at a charge of +1, a further electron may well be held like the one before it, but this method can't show by how much. It isn't known whether the defect can turn negative.", "At a charge of +5, it has 7 O at 2.03 to 2.15 Å, and 4 O atoms have moved 0.7 to 0.8 Å towards it. At a charge of +4 the defect has the trapped electron. 78% of its orbital is on one Nb. The Nb's 7 bonds to O, of 2.03 to 2.15 Å, lengthen by between 0.00 and 0.09 Å.", "Formation energy, not settled: −4.73 eV with the Fermi level in mid-gap (−12.35 eV at the valence-band top and 1.85 eV or less at the conduction-band bottom), under the conditions of growth that favour the defect most, with a chemical potential, counted from the element at 0 K, of −2.54 eV for Nb, in equilibrium with solid Nb₁₂O₂₉ from the Materials Project. Under the conditions that favour it least, it costs 4.81 eV more. Where the energy is below zero, the defect would form until it had moved the Fermi level.", "At a charge of +4 the defect can capture a hole from the valence-band top, which frees 2.30 eV. Its luminescence isn't settled, since its levels aren't, so these numbers are only for information. The atoms then move, by 2.0 amu^½ Å in mass-weighted distance, and give 0.76 eV to phonons, so the emission peaks at 1.54 eV. Of that relaxation, 0.27 eV is the correction for the cell's size, mostly for the ions' polarisation beyond it. The motion and its forces are only those within the cell. By the forces that set off that motion, the phonons' mean energy is 77 meV, and so the Huang–Rhys factor is 9.9. That makes the band 0.57 eV wide at half its height in the cold, and 0.60 eV at 300 K. The two states' parabolas cross 0.78 eV up, which is the classical barrier to capture without light. Any error in HSE06's gap passes into these energies.", "At a charge of +3 at least one starting structure didn't settle, or rearranged the whole cell, and is left out. Where Nb has a partly filled d or f shell, its levels are less sure, since r²SCAN misplaces such a shell. At a charge of +5 the correction for the cell's size is 1.3 eV. It takes the charge as a point, and hasn't been tested here at so high a charge, so what rests on that state is less sure than usual.", "Another form of this crystal is 4 meV per atom lower, so this one may be unstable to a distortion that this supercell can't hold."], "on_the_method": {"known_error": "This sort of defect wasn't checked systematically, but donors' levels deeper than 0.1 eV were 0.4 eV from measured ones on average, and anion vacancies' 0.6 eV; formation energies were 0.5 eV off for Schottky and Frenkel pairs, nearly all in halides, and a like calculation of neutral oxygen vacancies was 0.8 eV off."}}, "run_times": {"this_property": ["Our DFT code, r²SCAN single point, 2 runs (56 atoms): 33 s (16 k-points) and 87 s (56 k-points) on 16 vCPUs (Intel Xeon).", "Our DFT code, HSE06 single point with band energies (56 atoms, 10 k-points, bands at 3 k-points): 11 min on 32 vCPUs (Intel Xeon).", "Our DFT code, r²SCAN single point with band energies (56 atoms, 24 k-points, bands at 4 k-points): 13 s on 16 vCPUs (AMD EPYC).", "Our DFT code, r²SCAN DFPT Γ-point phonons, permittivity and Born charges with their ground state (56 atoms, 24 k-points, further k-points of its own for the field's response): 20 min on 16 vCPUs (AMD EPYC).", "pydefect, finite-size charge corrections, 18 runs: 2 to 6 s each on 4 vCPUs, summing to 66 s.", "Its runs, timed or not, include those on the perfect crystal, and any on an element, but not those behind its hull of competing phases."]}}